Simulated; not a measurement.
{"formula": "CuMnS2", "space_group": "P-4m2", "property": "orbital make-up of the electronic states", "method": {"name": "r²SCAN, with Löwdin's projections of the states", "program": "our DFT code", "known_error": "In our tests on 61 crystals, our DFT code and VASP agreed within 0.05 eV on a centre and 1 point on a share nine times in ten, but another choice of orbitals often changes a share by 10 to 60% of itself, and typically moves a centre by 0.1 eV, or by 0.3 for an early metal's d and 0.7 for a metal's p."}, "notes": ["Our DFT code projects the states on free atoms' orbitals, made orthogonal by Löwdin's method, and our own script averages over energy, so counts and shares are approximate.", "A shell's centre is the mean energy of the middle 80% of its filled states, over all its element's atoms, and its marks are the means around their 10% and 90% points. Its count includes its share of the bonds, so a formally empty shell has one too.", "Energies are from the Fermi level, and states are counted down to −12 eV, or −17 for S 3p. A shell may have gaps between its marks, so its centre is a mean and needn't be a level. Weight in a distant band can pull a mark far out, and the centre too.", "Densities of states are of both spins, and are converged to about 5%, except beside narrow peaks and in dips. Those at the Fermi level are averaged over about 0.1 eV, so beside a steep edge they take in its tail.", "The rest of the states lies in shells that aren't named, such as most elements' outer s, or in no orbital, as between the atoms. Most metals' empty p shells aren't projected on, so their neighbours' counts and shares take in part of that weight.", "The remaining notes are on the crystal's structure and ground state.", "Without a U, r²SCAN can turn an insulating sulfide or selenide with moments into a metal, as r²SCAN did GaV₄S₈ in our tests, though most such metals had no gap in HSE06 either.", "r²SCAN can give a metal moments that are too large, or that the real one lacks, and can choose the wrong order."], "caution": "The crystal's structure or ground state is in some doubt; see the notes after the results.", "values": {"filled_shells": {"Cu 3d": {"electrons_per_atom": 9.6, "centre_eV": -2.37, "lower_mark_eV": -4.2, "upper_mark_eV": -0.9}, "Mn 3d": {"electrons_per_atom": 5.3, "centre_eV": -3.09, "lower_mark_eV": -4.7, "upper_mark_eV": -1.1}, "S 3p": {"electrons_per_atom": 4.9, "centre_eV": -3.61, "lower_mark_eV": -5.3, "upper_mark_eV": -0.8}}, "states_at_the_fermi_level_per_eV_per_atom": 0.42, "mean_states_per_eV_per_atom_in_ranges_from_the_fermi_level": {"−1.5 to 0 eV": 0.85, "−0.3 to 0 eV": 0.46, "0 to 0.3 eV": 0.36, "0 to 1.5 eV": 0.17}, "shares_at_the_fermi_level_percent": {"S 3p": 53, "Cu 3d": 27, "Mn 3d": 16, "the rest": 5}, "states_at_the_fermi_level_per_eV_per_atom_of_its_element": {"Cu 3d": 0.45, "Mn 3d": 0.27, "S 3p": 0.45}}, "structure": {"cell": {"a": 3.786, "c": 5.285}, "sites": [["Cu", "1a", 0, 0, 0], ["Mn", "1c", 0.5, 0.5, 0.5], ["S", "2g", 0, 0.5, 0.2383]], "relaxed_in": "r²SCAN", "starting_structure": "a calculated one from the Open Quantum Materials Database"}, "ground_state": {"method": "r²SCAN", "program": "our DFT code", "energy_above_hull_meV_per_atom": 15, "magnetic_order": "ferromagnetic"}, "notes_on_the_results": {"notes": ["Within 1.5 eV of the Fermi level the density of states, per eV and atom and averaged over about 0.1 eV, is highest (1.22) at −1.15 eV. Unaveraged, it is under 0.002, as in a gap or a very light band, from about +1.23 to +1.43 eV.", "The remaining notes are on the crystal's structure and ground state.", "The Mn ions lie on a symmetry axis and, by a rough count from the net moment, may have their d level partly filled, and no run started from a Jahn–Teller distortion that alternates from ion to ion. So r²SCAN could have missed a gap that needs such a distortion, or an order of the orbitals or charges."]}, "run_times": {"this_property": ["Our DFT code, r²SCAN single point with density of states (4 atoms, 567 k-points, 3,757-point k-mesh for the density of states, spin-polarised): 99 s on 4 vCPUs (Intel Xeon)."]}}